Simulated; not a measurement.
{"formula": "KCaSbI6", "space_group": "P312", "property": "orbital make-up of the electronic states", "method": {"name": "r²SCAN+rVV10, with Löwdin's projections of the states", "program": "our DFT code", "known_error": "In our tests on 61 crystals, our DFT code and VASP agreed within 0.05 eV on a centre and 1 point on a share nine times in ten, but another choice of orbitals often changes a share by 10 to 60% of itself, and typically moves a centre by 0.1 eV, or by 0.3 for an early metal's d and 0.7 for a metal's p."}, "notes": ["Our DFT code projects the states on free atoms' orbitals, made orthogonal by Löwdin's method, and our own script averages over energy, so counts and shares are approximate.", "A shell's centre is the mean energy of the middle 80% of its filled states, over all its element's atoms, and its marks are the means around their 10% and 90% points. Its count includes its share of the bonds, so a formally empty shell has one too.", "Energies are from the valence-band top, and states are counted down to −17 eV. A shell may have gaps between its marks, so its centre is a mean and needn't be a level. Weight in a distant band can pull a mark far out, and the centre too.", "The shares of the highest filled and the lowest empty state are means over any states that are degenerate with them. Those within 0.3 eV can differ, since a flatter band nearby can outweigh that state.", "The rest of the states lies in shells that aren't named, such as most elements' outer s, or in no orbital, as between the atoms. Most metals' empty p shells aren't projected on, so their neighbours' counts and shares take in part of that weight.", "The empty d shell of Ca is projected on for the shares, and not for the counts.", "The d shell of Ca is wide enough to take in part of the neighbours' states, so its weight in the filled states can be too high.", "These states are calculated without spin–orbit coupling, which would split I 5p and Sb 5p.", "The remaining notes are on the crystal's structure and ground state.", "The gap of a halide in r²SCAN+rVV10 is typically 25 to 35% too narrow, by our tests.", "With spin–orbit coupling a gap in r²SCAN+rVV10 is usually too narrow, so it needn't be nearer the real one than the gap without."], "values": {"filled_shells": {"K 3p": {"electrons_per_atom": 6.0, "centre_eV": -12.93, "lower_mark_eV": -13.0, "upper_mark_eV": -12.8}, "Sb 5s": {"electrons_per_atom": 2.0, "centre_eV": -7.88, "lower_mark_eV": -12.0, "upper_mark_eV": -0.4}, "Sb 5p": {"electrons_per_atom": 2.4, "centre_eV": null, "lower_mark_eV": null, "upper_mark_eV": -2.7}, "I 5p": {"electrons_per_atom": 5.5, "centre_eV": -1.33, "lower_mark_eV": -2.9, "upper_mark_eV": -0.4}}, "shares_within_0.3_eV_of_the_valence_band_top_percent": {"I 5p": 83, "Sb 5s": 14, "Ca 3d": 1, "the rest": 1}, "shares_within_0.3_eV_of_the_conduction_band_bottom_percent": {"Sb 5p": 55, "I 5p": 32, "Ca 3d": 2, "the rest": 11}, "shares_of_the_highest_filled_state_percent": {"I 5p": 82, "Sb 5s": 15, "Ca 3d": 2, "the rest": 1}, "shares_of_the_lowest_empty_state_percent": {"Sb 5p": 57, "I 5p": 30, "Ca 3d": 2, "the rest": 11}}, "structure": {"cell": {"a": 7.86, "c": 7.392}, "sites": [["K", "1a", 0, 0, 0], ["Ca", "1d", "1/3", "2/3", 0.5], ["Sb", "1f", "2/3", "1/3", 0.5], ["I", "6l", 0.3688, 0.0078, 0.7404]], "relaxed_in": "r²SCAN+rVV10", "starting_structure": "a calculated one from the Alexandria database"}, "ground_state": {"method": "r²SCAN+rVV10", "program": "our DFT code", "energy_above_hull_meV_per_atom": 33, "magnetic_order": "none"}, "notes_on_the_results": {"notes": ["Part of Sb 5p lies far down, among the s bands, which pull its lower mark down to −9.7 eV, and can pull its centre too, which comes out at −3.60 eV, so neither is given as a value.", "The highest energy at which K 3p holds most of the states is −12.90 eV, and the next band begins 0.50 eV above that."]}, "run_times": {"this_property": ["Our DFT code, r²SCAN+rVV10 single point with density of states, 2 runs (9 atoms, 4×4×4 k-mesh, 8×8×8 k-mesh for the density of states): 43 to 46 s each on 16 vCPUs (Intel Xeon).", "Of these, the runs added for the analysis of the shells (methods run: r²SCAN+rVV10) used 12 vCPU-minutes.", "Of these, the runs added for the analysis of the band edges (methods run: r²SCAN+rVV10) used 11 vCPU-minutes.", "A calculation may also rest on runs that weren't added for it."]}}